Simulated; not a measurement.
{"formula": "Sr3LaNb3O12", "space_group": "R3", "property": "refractive index and optical absorption", "method": {"name": "r²SCAN by independent particles, moved to HSE06's gap, without excitons, local fields, phonons or spin–orbit coupling", "program": "dft", "known_error": "In our tests on 54 crystals with direct gaps over 1.2 eV, it missed the refractive index measured below the gap by 3% on average, while Abbe numbers were about a quarter too high, and absorption near the edge was often only half the measured."}, "notes": ["r²SCAN misplaces the f levels of La, so the transitions from or to them are unreliable.", "The onsets share the error of HSE06's gap. In our tests on 35 oxides of early transition metals to which it gave over 4 eV, HSE06's gap was always wider than the measured one, mostly an edge of absorption, by 1.0 eV on average.", "Coordinates of k are in the reciprocal axes of the conventional cell.", "The remaining notes are on the crystal's structure and ground state.", "In a wide-gap oxide of Ti, V, Nb, Ta, Mo or W, the gap in r²SCAN is typically 0 to 15% below the measured edge of absorption, by our tests."], "values": {"refractive_index_at_long_wavelengths": 2.1, "electronic_permittivity": 4.41, "refractive_index_at_589_nm": 2.15, "refractive_index_at_589_nm_by_polarisation": {"across c": 2.2, "along c": 2.05}, "birefringence_at_long_wavelengths": 0.14, "birefringence_at_589_nm": 0.151, "abbe_number": 30, "onset_of_direct_absorption_at_1_per_μm_eV": 4.94, "onset_above_band_gap_eV": 0.21, "onset_of_direct_absorption_at_10_per_μm_eV": 5.18, "direct_absorption_at_589_nm_per_μm": 0, "efficiency_of_an_ideal_solar_cell_0.5_μm_thick_by_direct_absorption_percent": 0.0}, "structure": {"cell": {"a": 5.673, "c": 27.304}, "sites": [["Sr", "3a", 0, 0, 0], ["Sr", "3a", 0, 0, 0.145], ["Sr", "3a", 0, 0, 0.4266], ["La", "3a", 0, 0, 0.5721], ["Nb", "3a", 0, 0, 0.287], ["Nb", "3a", 0, 0, 0.7101], ["Nb", "3a", 0, 0, 0.8619], ["O", "9b", 0.0002, 0.4361, 0.5783], ["O", "9b", 0.0019, 0.4358, 0.4064], ["O", "9b", 0.0042, 0.5666, 0.1663], ["O", "9b", 0.1161, 0.7796, 0.3236]], "relaxed_in": "r²SCAN", "starting_structure": "a calculated one from the Materials Project"}, "ground_state": {"method": "r²SCAN", "program": "dft", "energy_above_hull_meV_per_atom": 5, "magnetic_order": "none"}, "notes_on_the_results": {"notes": ["Every transition is moved up by 1.03 eV, which makes the least direct gap 4.87 eV, as in HSE06. The band gap in HSE06 is 4.73 eV, and without phonons nothing is absorbed between the two.", "The transition across r²SCAN's least direct gap, at the zone-boundary point k = (0.5, 0, 0.5), is forbidden or nearly so: its Kane energy 2|p|²/m is under 0.01 eV. The first transition at that point whose mean Kane energy is 1 eV or more lies 0.64 eV higher.", "The polarisations' onsets lie close together: their spread, from where one reaches 1 per μm to where all do, is 0.01 eV.", "Up to 12 eV, the mean ε₂, smoothed, has peaks of 7.5 at 6.8 eV and 5.5 at 9.4 eV."]}, "run_times": {"this_property": ["HSE06 single point with band energies (19 atoms, 25 k-points, bands at 3 k-points): 20 s on 16 vCPUs (AMD EPYC).", "r²SCAN single point with independent-particle optics, 2 runs (19 atoms, 64 k-points): 32 s (1 k-point for the optics, 75 empty bands) and 21 min (98 empty bands) on 4 vCPUs (AMD EPYC).", "Together these used 90 vCPU-minutes."]}}